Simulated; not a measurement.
{"formula": "Li2RuH6", "space_group": "Immm", "property": "band gap", "method": {"name": "HSE06, without phonons or spin–orbit coupling, but for the values that name the coupling", "program": "dft", "known_error": "In our tests on 13 compounds of Ru, Rh or Os without moments, to which it gave under 2.3 eV, HSE06's gap was always wider than the measured one, by 0.35 eV on average."}, "notes": ["HSE06's band edges were sought on its k-mesh, at points where the ground state's bands lie at or near their edges, and where its own levels pointed to a narrower gap. So a place that symmetry doesn't fix is usually taken from those bands, and is only rough.", "Coordinates of k are in the reciprocal axes of the conventional cell."], "values": {"band_gap_eV": 2.16, "gap_type": "indirect", "valence_top_at": "near k = (0.22, 0, 0)", "conduction_bottom_at": "near k = (0, 0.63, 0)", "least_direct_gap_eV": 2.34, "least_direct_gap_at": "near k = (0, 0.63, 0)", "band_gap_with_spin_orbit_eV": 2.15}, "structure": {"cell": {"a": 3.023, "b": 4.696, "c": 8.894}, "sites": [["Li", "4i", 0, 0, 0.327], ["Ru", "2a", 0, 0, 0], ["H", "4h", 0, 0.3065, 0.5], ["H", "8l", 0, 0.2348, 0.1428]], "relaxed_in": "r²SCAN", "starting_structure": "a calculated one from the Alexandria database"}, "ground_state": {"method": "r²SCAN", "program": "dft", "energy_above_hull_meV_per_atom": 62, "band_gap_eV": 1.27, "magnetic_order": "none"}, "notes_on_the_results": {"notes": ["The gap with spin–orbit coupling is HSE06's, less the 0.01 eV that the coupling takes from the gap in r²SCAN on this structure."]}, "run_times": {"this_property": ["HSE06 single point with band energies (9 atoms, 243 k-points, bands at 6 k-points): 14 s on 16 vCPUs (Intel Xeon).", "r²SCAN+SOC single point with band energies (9 atoms, 135 k-points, with a search for the band edges over many further k-points): 4 s on 16 vCPUs (Intel Xeon).", "Together these used 4.8 vCPU-minutes.", "Of these, the runs added for a study of the band edges with spin–orbit coupling (methods run: r²SCAN+SOC) used 64 vCPU-seconds.", "A calculation may also rest on runs that weren't added for it."]}}